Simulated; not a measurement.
{"formula": "Ta5Ga2Si", "space_group": "I4/mcm", "property": "electric field gradients and quadrupole couplings", "method": {"name": "r²SCAN", "program": "dft", "known_error": "In our tests on 74 crystals, 83 quadrupole couplings of various elements lay typically 10% from the measured ones, and within 25% four times in five, though small ones can be far off."}, "notes": ["The gradients are for atoms at rest. Vzz is the tensor's principal value of largest size. A coupling is the size of eQVzz/h, for the isotope's tabulated quadrupole moment Q (Stone, IAEA, INDC(NDS)-0833, 2021). A site's number counts its element's sites in the structure's order.", "Spin–orbit coupling is left out, which can move the gradients at and beside Ta. In our tests it moved some heavy elements' by next to nothing, and Bi's in Bi₂Se₃ by over half."], "caution": "Some of these results are doubtful; see the notes after them.", "values": {"sites": {"Ta1": {"Vzz_1e21_V_per_m2": 21.1, "asymmetry": 0.0, "isotope": "181Ta", "quadrupole_coupling_size_MHz": 1620, "highest_NQR_line_MHz": 347}, "Ta2": {"Vzz_1e21_V_per_m2": -10.0, "asymmetry": 0.73, "isotope": "181Ta", "quadrupole_coupling_size_MHz": 767, "highest_NQR_line_MHz": 155}, "Ga": {"Vzz_1e21_V_per_m2": -4.45, "asymmetry": 0.9, "Vzz_axis": "at right angles to c", "isotope": "69Ga", "quadrupole_coupling_size_MHz": 18.4, "highest_NQR_line_MHz": 10.4}, "Si": {"Vzz_1e21_V_per_m2": 1.59, "asymmetry": 0.0}}}, "structure": {"cell": {"a": 6.615, "c": 11.954}, "sites": [["Ta", "4c", 0, 0, 0], ["Ta", "16l", 0.1647, 0.6647, 0.1543], ["Ga", "8h", 0.368, 0.868, 0], ["Si", "4a", 0, 0, 0.25]], "relaxed_in": "r²SCAN", "starting_structure": "a calculated one, made by putting other elements into a structure from the Materials Project or the Crystallography Open Database and relaxing it with the learned potential PET-OMat"}, "ground_state": {"method": "r²SCAN", "program": "dft", "energy_above_hull_meV_per_atom": 33, "magnetic_order": "none"}, "notes_on_the_results": {"notes": ["By Löwdin's projections, Ga's p orbital along the axis of Vzz holds 0.93 electrons, and the two across it 0.85 each on average. These counts move charge from anions to cations, so they compare only between sites with like neighbours, and to about 0.03 electron. In our tests an imbalance of under 0.2 electron followed the gradient poorly.", "At Ta1, Ta2 and Si, a coarser mesh of k-points may change the gradient by up to a quarter, or by 0.04 × 10²¹ V/m² where it is small.", "Where the asymmetry is near 1, Vzz's sign and axis say little."]}, "run_times": {"this_property": ["r²SCAN single point with electric field gradients, 2 runs (16 atoms): 10 s (432 k-points) and 12 s (800 k-points) on 16 vCPUs (AMD EPYC).", "r²SCAN single point (16 atoms, 432 k-points): 12 s on 16 vCPUs (AMD EPYC).", "Together these used 9.1 vCPU-minutes."]}}